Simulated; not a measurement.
{"formula": "MnNbS4", "space_group": "P2/m", "property": "electric field gradients and quadrupole couplings", "method": {"name": "r²SCAN+rVV10", "program": "dft", "known_error": "In our tests on 74 crystals, none a known magnet or with a U, 83 quadrupole couplings lay typically 10% from the measured ones, but small ones can be far off, and in four salts with nearly degenerate d orbitals Fe's Mössbauer splittings were mostly 1.6 to 3 times too large."}, "notes": ["The gradients are for atoms at rest. Vzz is the tensor's principal value of largest size. A coupling is the size of eQVzz/h, for the isotope's tabulated quadrupole moment Q (Stone, IAEA, INDC(NDS)-0833, 2021). A site's number counts its element's sites in the structure's order.", "The gradients are those of the magnetic state, whose order, uneven filling of the orbitals or slight distortion can give a site a gradient or an asymmetry that the structure's symmetry forbids. Where it makes a site's atoms differ, the largest is given. An NQR line leaves out the hyperfine field of that order, which would split it.", "The remaining notes are on the crystal's structure and ground state.", "Without a U, r²SCAN+rVV10 can turn an insulating sulfide or selenide with moments into a metal, as r²SCAN did GaV₄S₈ in our tests, though most such metals had no gap in HSE06 either.", "r²SCAN+rVV10 can give a metal moments that are too large, or that the real one lacks, and can choose the wrong order."], "caution": "Some of these results are doubtful; see the notes after them.", "structure": {"cell": {"a": 5.923, "b": 3.436, "c": 6.152, "beta": 107.84}, "sites": [["Mn", "1a", 0, 0, 0], ["Nb", "1e", 0.5, 0.5, 0], ["S", "2m", 0.2433, 0, 0.756], ["S", "2n", 0.2391, 0.5, 0.2367]], "relaxed_in": "r²SCAN+rVV10", "starting_structure": "a calculated one from the Alexandria database"}, "values": {"sites": {"Mn": {"Vzz_1e21_V_per_m2": 2.14, "asymmetry": 0.09, "isotope": "55Mn", "quadrupole_coupling_size_MHz": 17.1, "highest_NQR_line_MHz": 5.11}, "Nb": {"Vzz_1e21_V_per_m2": 5.66, "asymmetry": 0.29, "Vzz_axis": "along b", "isotope": "93Nb", "quadrupole_coupling_size_MHz": 43.8, "highest_NQR_line_MHz": 7.24}, "S1": {"Vzz_1e21_V_per_m2": 5.67, "asymmetry": 0.31, "isotope": "33S", "quadrupole_coupling_size_MHz": 9.51, "highest_NQR_line_MHz": 4.83}, "S2": {"Vzz_1e21_V_per_m2": -7.38, "asymmetry": 0.31, "isotope": "33S", "quadrupole_coupling_size_MHz": 12.4, "highest_NQR_line_MHz": 6.29}}}, "ground_state": {"method": "r²SCAN+rVV10", "program": "dft", "energy_above_hull_meV_per_atom": 81, "magnetic_order": "ferromagnetic"}, "notes_on_the_results": {"notes": ["By Löwdin's projections, Nb's d orbitals hold 3.82 electrons, and dxy + dx²−y² − (dxz + dyz)/2 − dz² is +0.03, with z along the axis of Vzz. These counts move charge from anions to cations, so they compare only between sites with like neighbours, and to about 0.03 electron. A positive imbalance makes Vzz more positive, but uneven p orbitals, which aren't counted, often outweigh it.", "At Mn, S1 and S2, a coarser mesh of k-points may change the gradient by up to a quarter, or by 0.04 × 10²¹ V/m² where it is small."]}, "run_times": {"this_property": ["r²SCAN+rVV10 single point with electric field gradients, 2 runs (6 atoms, spin-polarised): 37 s (1,584 k-points) and 72 s (3,264 k-points) on 16 vCPUs (AMD EPYC).", "r²SCAN+rVV10 single point (6 atoms, 864 k-points, spin-polarised): 27 s on 16 vCPUs (AMD EPYC).", "Together these used 36 vCPU-minutes."]}}